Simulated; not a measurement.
{"formula": "Sr2AgF8", "space_group": "Immm", "property": "refractive index and optical absorption", "method": {"name": "r²SCAN by independent particles, moved to HSE06's gap, without excitons, local fields, phonons or spin–orbit coupling", "program": "dft", "known_error": "We have no test on magnets, and in our tests on 54 other crystals with direct gaps over 1.2 eV, it missed the refractive index measured below the gap by 3% on average."}, "notes": ["The onsets share the error of HSE06's gap. We have no test on such magnets, and in our tests on 44 magnetic insulators of 3d metals HSE06 missed the measured gap by 0.7 eV on average.", "The remaining notes are on the crystal's structure and ground state.", "Where the moments lie on non-metals, the gap in r²SCAN can be far narrower than a hybrid functional's.", "r²SCAN can choose the wrong magnetic order, or give one to a crystal that really has none."], "caution": "Some of these results are doubtful; see the notes after them.", "structure": {"cell": {"a": 4.442, "b": 5.129, "c": 12.724}, "sites": [["Ag", "2a", 0, 0, 0], ["Sr", "4i", 0, 0, 0.3171], ["F", "4h", 0, 0.1942, 0.5], ["F", "4j", 0.5, 0, 0.2148], ["F", "8l", 0, 0.2471, 0.1154]], "relaxed_in": "r²SCAN", "starting_structure": "a calculated one from the Alexandria database"}, "values": {"refractive_index_at_long_wavelengths": 1.86, "electronic_permittivity": 3.45, "refractive_index_at_589_nm": 1.99, "refractive_index_at_589_nm_by_polarisation": {"along a": 1.65, "along b": 2.16, "along c": 2.11}, "birefringence_at_long_wavelengths": 0.429, "birefringence_at_589_nm": 0.509, "abbe_number": 6.6, "onset_of_direct_absorption_at_1_per_μm_eV": 2.9, "onset_above_band_gap_eV": 0.06, "onset_of_direct_absorption_at_10_per_μm_eV": 2.9, "direct_absorption_at_589_nm_per_μm": 0, "efficiency_of_an_ideal_solar_cell_0.5_μm_thick_by_direct_absorption_percent": 5.8}, "ground_state": {"method": "r²SCAN", "program": "dft", "energy_above_hull_meV_per_atom": 40, "magnetic_order": "antiferromagnetic"}, "notes_on_the_results": {"notes": ["Every transition is moved up by 1.62 eV, which makes the least direct gap 2.90 eV, as in HSE06. The band gap in HSE06 is 2.84 eV, and without phonons nothing is absorbed between the two.", "The transition across r²SCAN's least direct gap is weak: its Kane energy 2|p|²/m is 0.09 eV, as a mean over polarisations (0.26 along a, 0.00 along b and 0.00 along c). No transition at that point up to 3.0 eV higher has a mean Kane energy of 1 eV. But absorption is strong just above that gap, so the transition across the least direct gap doesn't describe the edge.", "Some polarisation reaches 1 per μm at 2.90 eV, and at 3.03 eV all of them do, a spread of 0.14 eV. By axis, it is first reached at 2.90 eV along a, 3.03 eV along b and 3.02 eV along c.", "Up to 10 eV, the mean ε₂, smoothed by 0.1 eV, has peaks of 7.2 at 3.9 eV, 2.1 at 4.7 eV and 3.7 at 6.6 eV.", "Sunlight (AM1.5G) offers 2.8 mA/cm² above the band gap of 2.84 eV, of which a film 500 nm thick on a mirror, with no reflection at its front, absorbs 2.5 by direct transitions. With only the radiative loss of a perfect absorber with that gap, a film's efficiency would be 5.8%. That is as uncertain as the absorption near the edge.", "The shift exceeds the gap that it corrects, so the strength of the absorption near the edge is uncertain. Where that absorption is strong, the index is uncertain too, even at long wavelengths. In a magnet one shift for all transitions is crude, and those within an ion's own shell, which colour many such crystals, are missing."]}, "run_times": {"this_property": ["HSE06 single point with band energies (22 atoms, 30 k-points, bands at 4 k-points, spin-polarised): 55 s on 16 vCPUs (AMD EPYC).", "r²SCAN single point with independent-particle optics (22 atoms, 120 k-points, 60-point k-mesh for the optics, 179 bands, k·p interpolation between the k-points, spin-polarised): 57 s on 16 vCPUs (AMD EPYC).", "r²SCAN single point with independent-particle optics (22 atoms, 120 k-points, 1 k-point for the optics, 49 empty bands, spin-polarised): 26 s on 16 vCPUs (AMD EPYC).", "Together these used 37 vCPU-minutes."]}}